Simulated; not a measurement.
{"formula": "BaNiFeF7", "space_group": "Cc", "property": "electronic permittivity and Born charges", "method": {"name": "HSE06 perturbation theory, with the ions held, on the structure from r²SCAN+U (U = 2.4 eV on Ni and 2.5 eV on Fe), in its magnetic order", "program": "dft", "known_error": "In our tests of HSE06 on 15 magnetic insulators, beside four in which it gave no value or didn't finish, the electronic permittivity was typically 6% from the measured one, and no crystal's mean error was much over 10%, except in two compounds of Eu, whose values were 20 and 51% too high."}, "notes": ["The indices and the reflectance, at normal incidence, hold well below the gap and above the vibrations, and the polarisability is by Clausius and Mossotti's relation. A single permittivity is a mean over directions, and the single index and the reflectance follow from the mean electronic permittivity. The principal indices are listed lowest first, and the birefringence is their spread.", "Tensors have x along a and y in the plane of a and b, and a Born tensor is that of the atom at its site's listed position, with a row for each direction of the field. An element's sites are numbered in the structure's order.", "The structure's stability wasn't tested in HSE06.", "The remaining notes are on the crystal's structure and ground state.", "In our tests on five chlorides and bromides, the gap in r²SCAN with a U was up to 1.5 eV too narrow. We have tested no fluoride, whose gap may be several eV too narrow.", "r²SCAN+U can choose the wrong magnetic order, or give one to a crystal that really has none."], "structure": {"cell": {"a": 10.822, "b": 9.839, "c": 5.569, "beta": 117.77}, "sites": [["Ba", "4a", 0, 0.1808, 0], ["Ni", "4a", 0.1925, 0.3968, 0.6271], ["Fe", "4a", 0.3164, 0.1139, 0.8651], ["F", "4a", 0.0018, 0.3085, 0.507], ["F", "4a", 0.1271, 0.4415, 0.2412], ["F", "4a", 0.139, 0.0415, 0.7683], ["F", "4a", 0.2581, 0.2796, 0.9809], ["F", "4a", 0.2576, 0.2119, 0.5267], ["F", "4a", 0.3745, 0.0461, 0.2374], ["F", "4a", 0.3807, 0.4586, 0.7348]], "relaxed_in": "r²SCAN+U (U = 2.4 eV on Ni and 2.5 eV on Fe)", "starting_structure": "a calculated one from the Open Quantum Materials Database"}, "values": {"electronic_permittivity": 2.5, "refractive_index": 1.58, "principal_refractive_indices": [1.563, 1.586, 1.595], "birefringence": 0.032, "reflectance_below_the_gap": 0.051, "electronic_polarisability_Å3_per_formula_unit": 10.4, "electronic_permittivity_tensor": [[2.54, 0, 0.01], [0, 2.52, 0], [0.01, 0, 2.44]], "born_charges_e": [{"site": "Ba", "mean": 2.72, "tensor": [[2.73, -0.04, -0.06], [0.01, 2.8, -0.04], [-0.05, 0.02, 2.63]]}, {"site": "Ni", "mean": 2.16, "tensor": [[2.26, 0.02, 0.09], [-0.09, 2.22, -0.16], [0.08, -0.03, 2.01]]}, {"site": "Fe", "mean": 3.43, "tensor": [[3.5, 0.12, -0.05], [0.02, 3.47, -0.21], [-0.04, 0.11, 3.31]]}, {"site": "F1", "mean": -1.21, "tensor": [[-1.76, 0.14, -0.31], [0.13, -0.86, 0.07], [-0.32, 0.08, -1.0]]}, {"site": "F2", "mean": -1.11, "tensor": [[-0.88, -0.27, 0.12], [-0.27, -1.24, 0.18], [0.12, 0.22, -1.22]]}, {"site": "F3", "mean": -1.19, "tensor": [[-1.59, -0.28, -0.13], [-0.28, -1.1, -0.23], [-0.14, -0.26, -0.87]]}, {"site": "F4", "mean": -1.18, "tensor": [[-0.99, 0.2, 0.03], [0.23, -1.39, 0.07], [0.05, 0.02, -1.17]]}, {"site": "F5", "mean": -1.18, "tensor": [[-0.94, 0.05, 0.08], [0.07, -1.27, 0.29], [0.05, 0.27, -1.32]]}, {"site": "F6", "mean": -1.23, "tensor": [[-0.87, -0.41, 0.29], [-0.4, -1.39, 0.49], [0.3, 0.49, -1.43]]}, {"site": "F7", "mean": -1.2, "tensor": [[-1.44, -0.1, -0.05], [-0.11, -1.23, -0.29], [-0.04, -0.31, -0.94]]}]}, "ground_state": {"method": "r²SCAN+U", "program": "dft", "energy_above_hull_meV_per_atom": 12, "magnetic_order": "antiferromagnetic"}, "run_times": {"this_property": ["HSE06 single point (40 atoms, 8 k-points, spin-polarised): 96 s on 16 vCPUs (Intel Xeon).", "HSE06 DFPT permittivity and Born charges with their ground state (40 atoms, 8 k-points, further k-points of its own for the field's response, spin-polarised): 19 min on 32 vCPUs (Intel Xeon).", "Together these used 11 vCPU-hours."]}}